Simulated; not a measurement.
{"material": "amorphous SiO₂/largely crystalline HfO₂ with an oxide layer of 50% Bi and 50% Zr", "family": "dipole layers between amorphous silica and largely crystalline hafnia", "design": {"dopant": "Bi", "codopant": "Zr", "share": 50}, "added_cations_1e14_per_cm2": {"Bi": 3.63, "Zr": 3.63}, "method": "Learned potentials made this structure. NEP89 quenched the two films, and PET-MAD relaxed them, and then, with every mass set to 25 u, melted the middle of the stack at 5000 K, held it at 3200 K for 4.5 ps, cooled it to 1400 K in 9 ps and then to 100 K, and relaxed it. r²SCAN at 500 eV (PAW, Γ point, dipole correction) then relaxed it for up to 12 steps, towards 0.12 eV/Å. Atoms tagged 0 stayed where the potentials put them, and those tagged 2 moved as one body. The undoped stacks' and crystalline oxides' values were calculated beforehand in the DFT code, with the same PAW files. A threshold shift is the vacuum step of a blank, which is the same stack with a layer of HfO₂, less this stack's.", "check_against_measurements": "This method missed its check: for six elements, differences between mean shifts were 0.32 V off, where 0.25 was allowed and predicting no change gives 0.44. That supports a large change's direction, and not its size. The other quantities are unchecked. No measured shift was compared for Bi. No measured shift was compared for Zr.", "limits": "There is no silicon channel, gate metal or fixed charge, and the layer was put at the interface by hand. The potentials have no explicit long-range electrostatics. PET-MAD's energies favour large dipoles more than r²SCAN's do, so it probably exaggerates differences between layers. The slab's free faces can set its gap. The melt's height is fixed by an assumed volume for each oxide, which the added thickness mostly repeats.", "note": "This is one small glass. Its step scatters from glass to glass by 0.6 to 1.2 V, depending on the layer, so only the mean of many is a prediction. A state's shares are as the DFT code divides it among the atoms, and another division would give other shares.", "zero_of_the_shifts": "The blank only adds HfO₂ to HfO₂, which should shift nothing, yet its vacuum step lies 0.26 ± 0.05 V from that of the stack with no layer, for an unknown cause. So the zero of these shifts is unsure by about that much, and those from the blank were mostly more negative than the measured ones.", "threshold_shift_of_all_cells_V": {"mean": -0.333, "standard_error": 0.068, "cells": 127, "mean_from_the_stack_with_no_layer": -0.069}, "r2SCAN": {"vacuum_step_hafnia_less_silica_eV": -0.752, "slab_gap_eV": 2.833, "highest_filled_state_shares": {"Si": 0.0, "O": 0.95, "Hf": 0.04, "Bi": 0.0, "Zr": 0.01}, "lowest_empty_state_shares": {"Si": 0.03, "O": 0.42, "Hf": 0.0, "Bi": 0.55, "Zr": 0.0}, "threshold_shift_V": -0.788, "largest_force_left_eV_per_angstrom": 0.104, "dopants": {"Bi": {"effective_coordination_number": 3.97, "oxygen_bond_angstrom": 2.243, "share_of_its_oxygens_on_Si": 0.29, "share_of_its_oxygens_on_Hf": 0.64}, "Zr": {"effective_coordination_number": 5.6, "oxygen_bond_angstrom": 2.115, "share_of_its_oxygens_on_Si": 0.45, "share_of_its_oxygens_on_Hf": 0.5}}, "Si_O_Si_bridges": 40, "oxygens_on_one_Si": 16, "O_O_bonds": 0}, "structure_from_the_learned_potentials": {"cell_angstrom": [10.5, 10.5, 30.0], "elements": "Si O Si O O O O Si Si Si O Si Si O O O O O Si O O O Si Si O O Si O O Si Si O Si O O O O O Si O O Si O O O O O Si Si O O O O Si Si O O O O O O Si Si O O O O Si O Si O O O Hf Hf O Hf Hf O Hf Hf O O O O O O O O O Hf Hf Hf O O O O O O O Hf Hf Hf Hf O O O O Hf O O O Hf O O Hf O O O O O Hf O O O O O Hf O O O O Hf O Hf Hf Hf Hf O O O O O Hf O O Bi O O O Zr O O O O O O Zr O O Zr Bi O Bi Bi Zr", "tags": "1111100100001101100111010101011000010011100001010010110000011100101110112221112112112111112221111212111212121111121222121121221211121111121112211111111111111111111111", "positions_angstrom": [[3.624, 8.078, 13.674], [7.334, 9.659, 12.572], [2.455, 3.437, 10.712], [1.625, 0.096, 12.679], [7.137, 0.866, 9.648], [4.228, 0.771, 6.206], [3.615, 0.023, 8.561], [6.62, 6.674, 9.994], [8.544, 1.323, 6.322], [1.654, 8.799, 6.827], [7.317, 7.693, 6.304], [6.32, 3.353, 6.359], [8.314, 9.027, 11.461], [8.059, 3.434, 9.661], [10.498, 6.438, 8.748], [4.406, 6.654, 13.8], [7.378, 8.01, 10.577], [3.289, 8.769, 6.658], [4.272, 9.977, 7.176], [4.689, 9.023, 12.894], [9.988, 1.502, 12.226], [9.593, 8.386, 12.263], [1.027, 1.058, 6.038], [6.8, 2.432, 9.324], [3.034, 5.487, 8.224], [5.813, 2.937, 10.498], [7.544, 6.204, 6.946], [8.141, 9.54, 15.809], [8.376, 9.32, 8.187], [4.973, 2.282, 11.712], [8.052, 4.252, 11.078], [3.107, 3.1, 7.333], [0.102, 6.146, 7.168], [7.594, 2.522, 5.774], [7.888, 10.376, 5.907], [9.62, 4.693, 11.376], [9.104, 5.886, 6.639], [1.35, 9.315, 8.368], [5.235, 6.367, 15.187], [9.15, 10.047, 10.45], [6.267, 5.152, 14.924], [2.081, 4.222, 7.868], [1.308, 1.248, 7.643], [0.946, 4.78, 6.86], [2.177, 1.953, 5.26], [1.394, 2.908, 11.874], [8.712, 1.345, 7.967], [5.849, 10.123, 13.037], [7.343, 9.203, 6.907], [6.665, 4.953, 6.366], [7.811, 3.432, 12.478], [1.139, 9.95, 5.78], [5.408, 0.772, 12.017], [3.479, 6.073, 9.721], [8.544, 0.18, 9.091], [5.803, 9.532, 7.298], [6.145, 2.661, 7.837], [0.892, 7.412, 6.518], [7.179, 6.339, 8.525], [7.063, 5.521, 11.025], [1.595, 3.606, 9.327], [1.0, 1.208, 11.721], [2.012, 0.276, 8.755], [4.918, 3.121, 5.522], [3.227, 4.86, 10.846], [10.025, 1.533, 5.678], [1.4, 0.792, 10.173], [7.062, 0.249, 15.842], [4.994, 6.663, 9.854], [3.613, 2.255, 6.033], [2.432, 7.209, 10.14], [2.142, 7.914, 13.029], [2.038, 9.65, 22.891], [9.044, 7.979, 24.022], [0.305, 5.542, 22.413], [1.123, 5.79, 20.478], [9.061, 2.603, 21.844], [10.138, 9.312, 16.62], [9.054, 4.553, 22.919], [3.457, 0.377, 19.712], [5.367, 7.493, 20.063], [7.295, 6.734, 24.15], [3.814, 3.643, 21.406], [7.035, 1.087, 21.563], [5.543, 1.587, 23.596], [7.689, 2.492, 18.355], [7.122, 9.047, 19.641], [3.864, 8.953, 20.403], [0.002, 7.872, 15.162], [3.434, 1.078, 17.759], [3.786, 0.252, 23.429], [7.287, 0.251, 23.44], [5.542, 7.988, 24.015], [1.691, 9.414, 16.998], [2.17, 2.073, 19.888], [9.921, 0.632, 17.652], [0.291, 10.414, 14.983], [3.797, 9.174, 24.732], [8.996, 1.308, 20.173], [9.045, 1.583, 23.612], [0.374, 1.157, 19.45], [0.558, 9.015, 13.554], [3.192, 7.868, 17.036], [3.805, 5.546, 22.412], [1.961, 7.013, 18.373], [2.044, 1.587, 23.594], [7.154, 6.236, 20.553], [2.034, 7.08, 22.215], [7.413, 4.67, 18.908], [3.805, 1.117, 21.626], [4.779, 8.34, 18.092], [0.881, 2.486, 15.831], [2.053, 2.695, 21.877], [5.555, 4.56, 22.909], [5.503, 4.252, 18.856], [0.284, 0.249, 23.439], [5.536, 7.079, 22.209], [3.795, 6.732, 24.152], [6.71, 6.628, 18.326], [0.29, 9.169, 24.74], [5.101, 3.048, 13.126], [7.166, 0.815, 19.395], [7.284, 9.172, 24.74], [0.472, 5.307, 16.657], [2.054, 4.557, 22.91], [0.295, 6.728, 24.158], [7.351, 3.64, 21.114], [7.31, 5.544, 22.411], [0.245, 3.592, 21.397], [5.304, 1.636, 19.612], [4.013, 6.174, 16.271], [5.544, 9.652, 22.88], [4.315, 3.014, 17.934], [3.852, 6.316, 20.455], [0.833, 4.963, 18.705], [8.798, 7.524, 19.87], [5.519, 2.636, 21.795], [2.041, 7.982, 24.02], [1.644, 10.028, 19.596], [8.969, 8.137, 17.856], [0.41, 1.143, 21.633], [9.048, 7.076, 22.214], [9.038, 9.646, 22.894], [1.949, 7.826, 20.27], [8.347, 4.533, 17.096], [7.664, 1.724, 15.688], [0.483, 6.684, 10.712], [10.498, 3.1, 18.532], [5.061, 2.942, 16.101], [3.363, 8.724, 15.154], [9.85, 3.384, 13.03], [9.362, 5.675, 19.251], [0.007, 8.264, 20.322], [3.522, 2.254, 10.967], [6.5, 0.018, 17.384], [2.601, 4.072, 17.78], [0.412, 4.91, 13.973], [9.237, 2.688, 16.878], [6.155, 7.622, 15.645], [8.839, 3.588, 14.823], [6.438, 3.24, 14.631], [9.334, 5.804, 15.36], [5.986, 0.17, 14.588], [2.284, 0.647, 15.808], [2.011, 4.299, 15.54], [6.883, 8.35, 17.365]]}, "structure_after_r2SCAN": {"cell_angstrom": [10.5, 10.5, 30.0], "elements": "Si O Si O O O O Si Si Si O Si Si O O O O O Si O O O Si Si O O Si O O Si Si O Si O O O O O Si O O Si O O O O O Si Si O O O O Si Si O O O O O O Si Si O O O O Si O Si O O O Hf Hf O Hf Hf O Hf Hf O O O O O O O O O Hf Hf Hf O O O O O O O Hf Hf Hf Hf O O O O Hf O O O Hf O O Hf O O O O O Hf O O O O O Hf O O O O Hf O Hf Hf Hf Hf O O O O O Hf O O Bi O O O Zr O O O O O O Zr O O Zr Bi O Bi Bi Zr", "tags": "1111100100001101100111010101011000010011100001010010110000011100101110112221112112112111112221111212111212121111121222121121221211121111121112211111111111111111111111", "positions_angstrom": [[3.514, 8.216, 13.261], [7.288, 9.745, 12.43], [2.394, 3.532, 10.667], [1.796, 0.21, 12.699], [7.154, 0.89, 9.657], [4.228, 0.771, 6.206], [3.615, 0.023, 8.561], [6.651, 6.635, 10.004], [8.544, 1.323, 6.322], [1.654, 8.799, 6.827], [7.317, 7.693, 6.304], [6.32, 3.353, 6.359], [8.285, 9.026, 11.395], [8.154, 3.432, 9.55], [10.498, 6.438, 8.748], [4.31, 6.808, 13.429], [7.328, 8.022, 10.54], [3.289, 8.769, 6.658], [4.272, 9.977, 7.176], [4.608, 9.164, 12.539], [10.063, 1.485, 12.176], [9.541, 8.356, 12.206], [1.027, 1.058, 6.038], [6.869, 2.457, 9.278], [3.034, 5.487, 8.224], [5.898, 3.088, 10.397], [7.544, 6.204, 6.946], [8.102, 9.671, 15.478], [8.376, 9.32, 8.187], [4.977, 2.44, 11.54], [8.169, 4.208, 10.993], [3.107, 3.1, 7.333], [0.102, 6.146, 7.168], [7.594, 2.522, 5.774], [7.888, 10.376, 5.907], [9.732, 4.583, 11.297], [9.104, 5.886, 6.639], [1.35, 9.315, 8.368], [5.146, 6.57, 14.823], [9.173, 10.042, 10.425], [6.212, 5.387, 14.573], [2.081, 4.222, 7.868], [1.308, 1.248, 7.643], [0.946, 4.78, 6.86], [2.177, 1.953, 5.26], [1.484, 2.925, 11.894], [8.712, 1.345, 7.967], [5.784, 10.228, 12.8], [7.343, 9.203, 6.907], [6.665, 4.953, 6.366], [7.864, 3.34, 12.351], [1.139, 9.95, 5.78], [5.392, 0.929, 11.827], [3.469, 6.155, 9.675], [8.544, 0.18, 9.091], [5.803, 9.532, 7.298], [6.145, 2.661, 7.837], [0.892, 7.412, 6.518], [7.179, 6.339, 8.525], [7.219, 5.519, 11.011], [1.528, 3.625, 9.296], [1.085, 1.251, 11.714], [2.012, 0.276, 8.755], [4.918, 3.121, 5.522], [2.946, 5.053, 10.86], [10.025, 1.533, 5.678], [1.451, 0.798, 10.18], [7.032, 0.391, 15.499], [5.022, 6.552, 9.905], [3.613, 2.255, 6.033], [2.496, 7.382, 9.942], [2.046, 7.974, 12.59], [1.967, 9.813, 22.492], [8.973, 8.142, 23.623], [0.234, 5.705, 22.014], [1.045, 5.992, 20.09], [8.989, 2.78, 21.459], [10.078, 9.483, 16.376], [8.982, 4.716, 22.52], [3.402, 0.534, 19.299], [5.268, 7.664, 19.682], [7.223, 6.897, 23.75], [3.74, 3.805, 21.024], [6.983, 1.263, 21.176], [5.471, 1.749, 23.197], [7.586, 2.678, 17.976], [7.068, 9.209, 19.263], [3.78, 9.117, 20.037], [0.076, 7.992, 14.97], [3.368, 1.265, 17.353], [3.714, 0.414, 23.03], [7.215, 0.413, 23.041], [5.47, 8.15, 23.616], [1.64, 9.65, 16.661], [2.133, 2.257, 19.484], [9.827, 0.799, 17.319], [0.158, 10.552, 14.706], [3.725, 9.336, 24.333], [8.932, 1.525, 19.773], [8.973, 1.746, 23.213], [0.326, 1.349, 19.085], [0.538, 9.08, 13.381], [3.096, 8.087, 16.66], [3.734, 5.708, 22.013], [1.887, 7.216, 17.982], [1.972, 1.75, 23.195], [7.071, 6.423, 20.163], [1.962, 7.243, 21.816], [7.268, 4.88, 18.585], [3.724, 1.274, 21.226], [4.67, 8.607, 17.706], [0.684, 2.735, 15.112], [1.99, 2.857, 21.49], [5.484, 4.722, 22.51], [5.381, 4.382, 18.59], [0.212, 0.412, 23.04], [5.464, 7.242, 21.81], [3.723, 6.895, 23.753], [6.494, 6.793, 17.95], [0.219, 9.332, 24.341], [5.029, 3.237, 12.928], [7.113, 0.974, 19.025], [7.213, 9.334, 24.341], [0.336, 5.46, 16.335], [1.982, 4.72, 22.511], [0.224, 6.891, 23.759], [7.278, 3.823, 20.726], [7.238, 5.706, 22.012], [0.178, 3.756, 20.962], [5.245, 1.777, 19.238], [3.914, 6.389, 15.897], [5.472, 9.814, 22.481], [4.208, 3.185, 17.592], [3.77, 6.478, 20.059], [0.763, 5.131, 18.341], [8.736, 7.689, 19.524], [5.44, 2.798, 21.393], [1.969, 8.145, 23.621], [1.578, 10.209, 19.23], [8.865, 8.23, 17.485], [0.343, 1.313, 21.239], [8.976, 7.238, 21.815], [8.967, 9.809, 22.495], [1.878, 8.022, 19.893], [8.205, 4.771, 16.796], [7.654, 1.85, 15.284], [0.647, 6.66, 10.704], [10.457, 3.25, 18.106], [5.061, 3.167, 15.819], [3.107, 8.882, 14.705], [9.906, 3.372, 13.029], [9.271, 5.827, 18.93], [-0.071, 8.466, 19.94], [3.57, 2.451, 10.723], [6.485, 0.198, 17.044], [2.495, 4.248, 17.383], [0.3, 5.174, 13.686], [9.089, 2.911, 16.582], [6.021, 7.86, 15.266], [8.716, 3.871, 14.631], [6.425, 3.454, 14.363], [9.194, 6.035, 15.089], [5.864, 0.246, 14.355], [2.171, 0.814, 15.347], [1.895, 4.55, 15.14], [6.787, 8.517, 17.01]]}, "run_times": ["melt and quench of 2 cells with the learned potential PET-MAD, 64 runs (166 atoms): 2,964 to 5,564 s each on 4 vCPUs (AMD EPYC).", "r²SCAN relaxation, 128 runs (166 atoms): 110 to 725 s each on 16 vCPUs (AMD EPYC, Intel Xeon).", "HSE06 single point, 4 runs (166 atoms): 494 to 808 s each on 16 vCPUs (AMD EPYC, Intel Xeon)."]}